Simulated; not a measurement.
{"formula": "Bi2O2(SeO3)", "space_group": "Aem2", "property": "large polarons", "method": {"name": "r²SCAN+rVV10, by Fröhlich's model and Feynman's solution of it, from the band masses, the Born charges and the vibrations at Γ, with the response to a field in r²SCAN", "program": "dft", "known_error": "In our tests on six simple semiconductors and halides, the electrons' coupling lay within 20% of the value that follows from measurements in five (listed by Devreese, arXiv:cond-mat/0004497) and was half of it in CuCl (whose measured phonon we took from memory), and holes, edges of d or f bands and compounds of Pb, Bi or Po weren't tested."}, "notes": ["Spin–orbit coupling is left out. Where the edge is made of the p, d or f levels of Bi or Se, it can change a mass severalfold, and the other values change with the mass.", "Masses are in electron masses, at the polar phonons' energy from each band edge, and α is the Fröhlich coupling. The model leaves out short-range forces, which can trap a carrier whatever its α.", "Here k is in the reciprocal vectors of the cell that is given.", "The remaining notes are on the crystal's structure and ground state.", "Without spin–orbit coupling, a wide gap in r²SCAN+rVV10 of an oxide of Bi is typically within about 10% of the measured edge of absorption.", "With spin–orbit coupling a gap in r²SCAN+rVV10 is usually too narrow, so it needn't be nearer the real one than the gap without."], "caution": "Some of these results are doubtful; see the notes after them.", "values": {"electron_frohlich_coupling": null, "electron_polaron_binding_meV": null, "electron_polaron_mass_m_e": null, "hole_frohlich_coupling": null, "hole_polaron_binding_meV": null, "hole_polaron_mass_m_e": null, "mean_longitudinal_polar_phonon_meV": null}, "structure": {"cell": {"a": 11.325, "b": 16.244, "c": 5.475}, "sites": [["Bi", "4c", 0.1193, 0.25, 0], ["Bi", "4c", 0.379, 0.25, 0.4682], ["Bi", "8d", 0.1113, 0.0851, 0.4653], ["Se", "8d", 0.3599, 0.0852, 0.9533], ["O", "4a", 0, 0, 0.2499], ["O", "4c", 0.2045, 0.25, 0.3635], ["O", "8d", 0.0109, 0.1625, 0.1958], ["O", "8d", 0.2301, 0.0549, 0.0796], ["O", "8d", 0.3029, 0.1565, 0.7524], ["O", "8d", 0.4221, 0.1452, 0.1732]], "relaxed_in": "r²SCAN+rVV10", "starting_structure": "a measured one from the Crystallography Open Database"}, "ground_state": {"method": "r²SCAN+rVV10", "program": "dft", "energy_above_hull_meV_per_atom": 0, "magnetic_order": "none"}, "notes_on_the_results": {"notes": ["A polar vibration is so soft that the coupling depends on small errors in the forces. The lowest polar one lies at 18 cm⁻¹, and its kinetic energy is 63% Bi and 28% O.", "ε∞ is 4.79 and ε₀ is too large to be sure of, and 1/ε∞ − 1/ε₀, as a mean over directions, is 0.185. The longitudinal polar modes that screen most lie between 5 and 94 meV. One mean stands for them only roughly. Of all this, only ε∞ counts as a value.", "Electrons, at the zone-boundary point k = (0.5, 1, 0): the conductivity mass is 0.75, and α uses ⟨√m⟩² = 0.80. Summed over the polar modes, α is 3.93, and with a mean phonon of 32 meV the length √(ħ/2mω) is 12.2 Å. The polaron is bound by 133 meV, and its mass is 2.0. By direction and band, the masses run from about 0.47 to 1.5 or more, so one mass stands for them only roughly. None of these numbers for the electrons counts as a value, since they rest on that soft vibration, and since in r²SCAN+rVV10 another valley, or a flat stretch of the band, lies within 0.05 eV of their edge, and the model leaves that out.", "Holes, at the zone-boundary point k = (0.5, 1, 0): the conductivity mass is 2.3, and α uses ⟨√m⟩² = 2.8. Summed over the polar modes, α is 6.93, and with a mean phonon of 34 meV the length √(ħ/2mω) is 6.3 Å. The polaron is bound by 272 meV, and its mass is 300. With the band's anisotropy, the coupling is taken to add to the polaron's mass as α = 10.32 would in a round band. By direction and band, the masses run from about 1.1 to 13 or more, so one mass stands for them only roughly. The polaron's binding and mass are unsure, since so strongly coupled a carrier may well trap itself and hop, which a large polaron's model doesn't describe. None of these numbers for the holes counts as a value, since they rest on that soft vibration.", "The lowest vibration at Γ, at 18 cm⁻¹, is too near zero to tell whether the crystal would distort.", "The remaining notes are on the crystal's structure and ground state.", "The ground state's band edges weren't searched for again with spin–orbit coupling, so its gap with that may be too wide."]}, "run_times": {"this_property": ["r²SCAN+rVV10 finite-difference Γ-point phonons with their ground state (32 atoms, 24 k-points): 27 min on 16 vCPUs (AMD EPYC).", "r²SCAN DFPT permittivity and Born charges with their ground state (32 atoms, 24 k-points, 128-point k-mesh for the field's response in a reduced basis): 4.8 min on 16 vCPUs (AMD EPYC).", "r²SCAN+rVV10 single point with band energies, 3 runs (32 atoms, 24 k-points): from 19 s to 44 s (both of those: bands at 11 k-points) on 16 vCPUs, summing to 1.8 min.", "Together these used 9.0 vCPU-hours."]}}